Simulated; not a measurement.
{"series": "decomposition of an adsorbed fragment, as the top layers change (reaction: GaCH₃* → Ga* + CH₃*; crystal: Si; face: (001)-2×1; cover of the other sites: none; site: the two atoms of one dimer, bridged)", "what_changes": "the top layers", "about": "These values are gathered from the members' own records, and the series may have further members that aren't given here. A pair of members is compared in the methods that have both. The methods disagree on it if two put it in opposite orders, each by more than any stated margin, and it's otherwise too close to tell if one is within that margin. Signs are counted likewise. A percentage is null where the mean size is within the margin. Agreement between methods doesn't show that they're right.", "quantities": [{"quantity": "the reaction energy, in eV", "methods_and_checks": ["Plane-wave PAW DFT on slabs in the DFT code, with no zero-point terms. A learned potential proposed the structures, r²SCAN+rVV10 converged them, and any other method is a single point on those. This sort of step missed our check against measurements. Against a barrier that we estimated from the measured lifetime of SiH₃ on Si(001) and an assumed prefactor, with zero-point terms added and the lowest of our mechanisms, r²SCAN+rVV10 was 0.34 eV too low (36% of its size). On the same structures the error was 0.34 eV (37%) in HSE06-D3(BJ), 0.53 eV (56%) in rev-vdW-DF2, 0.40 eV (43%) in RPBE. RPBE has no dispersion term, so can put a state that dispersion binds, as it does a large adsorbed molecule, far too high. The methods' agreement is therefore also counted without it."], "members": [{"member": "the crystal's own, bridging the two atoms of one dimer (Si and Si)", "note": "Its own record lists a doubt. ", "r²SCAN+rVV10": -1.22, "HSE06-D3(BJ)": -1.24, "rev-vdW-DF2": -1.32, "RPBE": -1.08}, {"member": "with its top layer of Ge, bridging the two atoms of one dimer (Ge and Ge)", "note": "Its own record lists a doubt. ", "r²SCAN+rVV10": -0.95, "HSE06-D3(BJ)": -0.94, "rev-vdW-DF2": -0.97, "RPBE": -0.77}], "agreement": {"margin": 0.03, "all methods but RPBE": {"on_each_member's_sign": {"agree": 2, "disagree": 0}, "on_each_pair's_order": {"agree": 1, "disagree": 0}}, "all methods": {"on_each_member's_sign": {"agree": 2, "disagree": 0}, "on_each_pair's_order": {"agree": 1, "disagree": 0}}, "HSE06-D3(BJ) against r²SCAN+rVV10": {"on_each_member's_sign": {"agree": 2, "disagree": 0}, "on_each_pair's_order": {"agree": 1, "disagree": 0}, "mean_difference": -0.005, "mean_absolute_difference_as_percent_of_the_mean_size": 1.4, "mean_absolute_difference_in_changes_between_members_as_percent_of_their_mean_size": 11.1}, "rev-vdW-DF2 against r²SCAN+rVV10": {"on_each_member's_sign": {"agree": 2, "disagree": 0}, "on_each_pair's_order": {"agree": 1, "disagree": 0}, "mean_difference": -0.06, "mean_absolute_difference_as_percent_of_the_mean_size": 5.5, "mean_absolute_difference_in_changes_between_members_as_percent_of_their_mean_size": 29.6}, "RPBE against r²SCAN+rVV10": {"on_each_member's_sign": {"agree": 2, "disagree": 0}, "on_each_pair's_order": {"agree": 1, "disagree": 0}, "mean_difference": 0.16, "mean_absolute_difference_as_percent_of_the_mean_size": 14.7, "mean_absolute_difference_in_changes_between_members_as_percent_of_their_mean_size": 14.8}}}]}